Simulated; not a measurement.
{"formula": "Sr2Nb2O7", "space_group": "Cmc2_1", "property": "Seebeck coefficient against doping and temperature", "of": {"carriers": "electrons"}, "method": {"name": "Boltzmann equation at a constant relaxation time, on HSE06's bands with spin–orbit coupling, as our own script fitted them to its levels and r²SCAN's", "program": "The DFT code and BoltzTraP2 26.3.1", "known_error": "In our only tests with gaps over 1 eV in r²SCAN, on three oxides and TiCoSb, whose gaps reach 2.2 eV, it fell short of all 14 measured coefficients, typically by a third. Our checks add no k-points between the lines that a note describes, so a value can occasionally be off by several times what they show, above all where many bands cross near an edge, as in a supercell."}, "notes": ["Each mass is that of one parabolic band with as many electrons and the same conductivity or Seebeck coefficient.", "While one sign of carrier conducts, the coefficient depends on how the relaxation time changes with energy, and not on its length. The second set of values has scattering in proportion to the density of states, which in doped crystals missed measurements by more, nearly always falling short, and sometimes had the wrong sign.", "Doping only moves the Fermi level in the static crystal's bands, which is crude at 10²¹ per cm³. Phonon drag and polarons are left out, and whether the crystal can be so doped or so heated isn't calculated.", "The remaining notes are on the crystal's structure and ground state.", "In a wide-gap oxide of Ti, V, Nb, Ta, Mo or W, the gap in r²SCAN is typically 0 to 15% below the measured edge of absorption, by our tests."], "caution": "Some of these results are doubtful; see the notes after them.", "values": {"net_doping_per_cm3": [1e+18, 1e+19, 1e+20, 1e+21], "seebeck_coefficient_microvolt_per_K": {"300 K": [-536, -339, -155, -62], "600 K": [-634, -436, -245, -105], "900 K": [-697, -499, -305, -137]}, "seebeck_coefficient_with_scattering_by_density_of_states_microvolt_per_K": {"300 K": [-486, -291, -120, 8], "600 K": [-577, -379, -188, -55], "900 K": [-639, -441, -248, -108]}, "seebeck_coefficient_by_axis_microvolt_per_K": {"a": {"300 K": [-546, -350, -165, -69], "600 K": [-647, -449, -258, -114], "900 K": [-710, -512, -318, -145]}, "b": {"300 K": [-463, -264, -66, null], "600 K": [-535, -337, -143, null], "900 K": [-591, -393, -198, null]}, "c": {"300 K": [-527, -330, -142, -4], "600 K": [-594, -396, -200, -20], "900 K": [-632, -433, -236, -43]}}, "conductivity_over_relaxation_time_1e18_per_ohm_m_s": {"300 K": [0.021, 0.21, 2.0, 14], "600 K": [0.018, 0.18, 1.7, 14], "900 K": [0.016, 0.16, 1.5, 13]}, "conductivity_over_relaxation_time_by_axis_1e18_per_ohm_m_s": {"a": {"300 K": [0.046, 0.46, 4.5, 38], "600 K": [0.043, 0.43, 4.2, 37], "900 K": [0.04, 0.4, 3.9, 36]}, "b": {"300 K": [0.005, 0.047, 0.29, null], "600 K": [0.0021, 0.02, 0.16, null], "900 K": [0.0011, 0.011, 0.095, null]}, "c": {"300 K": [0.013, 0.13, 1.2, 4.5], "600 K": [0.0094, 0.093, 0.86, 3.7], "900 K": [0.0064, 0.064, 0.59, 3.0]}}, "fermi_level_above_the_conduction_band_bottom_eV": {"300 K": [-0.1, -0.04, 0.04, 0.21], "600 K": [-0.26, -0.13, -0.01, 0.19], "900 K": [-0.44, -0.26, -0.07, 0.16]}, "conductivity_mass_in_electron_masses": {"300 K": [1.3, 1.3, 1.4, 2.0], "600 K": [1.6, 1.6, 1.6, 2.0], "900 K": [1.8, 1.8, 1.8, 2.1]}, "seebeck_mass_in_electron_masses": {"300 K": [1.4, 1.4, 1.4, 2.1], "600 K": [1.5, 1.5, 1.5, 1.9], "900 K": [1.6, 1.6, 1.6, 1.8]}, "highest_power_factor_over_relaxation_time_1e10_W_per_m_K2_s": {"300 K": 5.5, "600 K": 15, "900 K": 25}, "doping_at_that_power_factor_per_cm3": {"300 K": 1e+21, "600 K": 1e+21, "900 K": 9e+20}, "seebeck_coefficient_at_that_power_factor_microvolt_per_K": {"300 K": -62, "600 K": -105, "900 K": -146}, "with_a_coefficient_of_at_least_100_microvolt_per_K": {"highest_power_factor_over_relaxation_time_1e10_W_per_m_K2_s": {"300 K": 4.8}, "doping_at_that_power_factor_per_cm3": {"300 K": 1e+20}, "seebeck_coefficient_at_that_power_factor_microvolt_per_K": {"300 K": -152}}, "gap_of_these_bands_eV": 4.19}, "structure": {"cell": {"a": 3.961, "b": 26.88, "c": 5.736}, "sites": [["Sr", "4a", 0, 0.0515, 0], ["Sr", "4a", 0, 0.2078, 0.4339], ["Nb", "4a", 0, 0.3383, 0.4677], ["Nb", "4a", 0, 0.4419, 0.9989], ["O", "4a", 0, 0.0486, 0.5265], ["O", "4a", 0, 0.1508, 0.0029], ["O", "4a", 0, 0.2855, 0.6798], ["O", "4a", 0, 0.3001, 0.2056], ["O", "4a", 0, 0.3895, 0.7947], ["O", "4a", 0, 0.4073, 0.3027], ["O", "4a", 0, 0.4924, 0.752]], "relaxed_in": "r²SCAN", "starting_structure": "a measured one from the Crystallography Open Database"}, "ground_state": {"method": "r²SCAN", "program": "dft", "energy_above_hull_meV_per_atom": 0, "magnetic_order": "none"}, "notes_on_the_results": {"notes": ["The bands are r²SCAN's, corrected by a fit to HSE06's own levels at 36 k-points. Near the edges the fit misses a point that is left out of it by about 6 meV, on average.", "The bands have a gap of 4.19 eV, against a gap of 3.21 eV in r²SCAN with spin–orbit coupling.", "The sums count the calculated bands' states within 1.2 eV of the band edges, with BoltzTraP2's limit on the Fermi function's argument (fd._FD_XMAX) set to 60. For the second set, our script finds the mean squared velocity at each energy in bins of 0.005 meV, on up to eight randomly shifted k-meshes.", "BoltzTraP2 interpolated the bands from 481 k-points that symmetry leaves distinct, and misses further points near the edges by about 1 meV. The crystal's lattice planes lie up to 13.4 Å apart, so each k-point near a band edge was put on a line of 16 across the zone, at right angles to those planes. As a check, the sums were repeated with lines of half as many, and with a Fourier series that is smoother from one line to the next, each time with other random shifts. That changes the given tables of Seebeck coefficients and conductivities by 1% or less, with a coefficient's size taken as at least 86 μV/K and at most 500. The values along an axis are null wherever it conducts under 2% as well as the best, since the fit's errors of a few meV can exceed the bands' own dispersion along it.", "The values without an axis are for grains of all orientations side by side. It can conduct under 5% as well along b as it does at best, so the coefficient there is of little use.", "The highest power factor is sought among the dopings of 10¹⁷ to 10²¹ per cm³ that give the coefficient the carriers' own sign, and leave the Fermi level within 0.5 eV of the gap. At 300 and 600 K it is still rising at one of those limits. At 300 K its coefficient is under 100 μV/K in size, so the carriers' own conduction of heat would leave a poor thermoelectric."]}, "run_times": {"this_property": ["r²SCAN+SOC single point with band energies, 10 runs (22 atoms, 40 k-points): from 59 s (bands at 6 k-points) to 15 min (bands at 76 k-points) on 16 vCPUs, summing to 45 min.", "Gaussian-process model of a hybrid's correction to the bands, 3 runs: 1 to 2 s each on 4 vCPUs (Intel Xeon), summing to 4 s.", "HSE06+SOC single point with band energies, 3 runs (22 atoms, 15 k-points, light settings): from 7.7 min (bands at 9 k-points) to 15 min (bands at 12 k-points) on 32 vCPUs (AMD EPYC), summing to 33 min.", "BoltzTraP2, band interpolation and Boltzmann transport, 3 runs (22 atoms, 38 bands): from 61 s (269 irreducible k-points) to 71 s (481 irreducible k-points) on 4 vCPUs (Intel Xeon), summing to 3.3 min.", "Together these used 30 vCPU-hours."]}}